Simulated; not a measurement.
{"formula": "Pd8AlGe2", "space_group": "C2/m", "property": "electric field gradients and quadrupole couplings", "method": {"name": "r²SCAN", "program": "our DFT code", "known_error": "In our tests on 74 crystals, 83 quadrupole couplings of various elements lay typically 10% from the measured ones, and within 25% four times in five, though small ones can be far off."}, "notes": ["The gradients are for atoms at rest. Vzz is the tensor's principal value of largest size. A coupling is the size of eQVzz/h, for the isotope's tabulated quadrupole moment Q (Stone, IAEA, INDC(NDS)-0833, 2021). A site's number counts its element's sites in the structure's order."], "caution": "Some of these results are doubtful; see the notes after them.", "structure": {"cell": {"a": 14.217, "b": 4.094, "c": 6.066, "beta": 111.08}, "sites": [["Pd", "4i", 0.0944, 0, 0.4595], ["Pd", "4i", 0.1722, 0, 0.9538], ["Pd", "4i", 0.314, 0, 0.7199], ["Pd", "4i", 0.4716, 0, 0.2161], ["Al", "2a", 0, 0, 0], ["Ge", "4i", 0.3189, 0, 0.3194]], "relaxed_in": "r²SCAN", "starting_structure": "a calculated one from the Alexandria database"}, "values": {"sites": {"Pd1": {"Vzz_1e21_V_per_m2": -2.28, "asymmetry": 0.49, "isotope": "105Pd", "quadrupole_coupling_size_MHz": 36.4, "highest_NQR_line_MHz": 10.5}, "Pd2": {"Vzz_1e21_V_per_m2": -1.52, "asymmetry": 0.33, "isotope": "105Pd", "quadrupole_coupling_size_MHz": 24.2, "highest_NQR_line_MHz": 7.11}, "Pd3": {"Vzz_1e21_V_per_m2": -2.58, "asymmetry": 0.16, "isotope": "105Pd", "quadrupole_coupling_size_MHz": 41.2, "highest_NQR_line_MHz": 12.3}, "Pd4": {"Vzz_1e21_V_per_m2": 4.6, "asymmetry": 0.25, "isotope": "105Pd", "quadrupole_coupling_size_MHz": 73.3, "highest_NQR_line_MHz": 21.7}, "Al": {"Vzz_1e21_V_per_m2": 1.36, "asymmetry": 0.71, "Vzz_axis": "at 87° to its shortest bond (to Pd)", "isotope": "27Al", "quadrupole_coupling_size_MHz": 4.83, "highest_NQR_line_MHz": 1.34}, "Ge": {"Vzz_1e21_V_per_m2": 2.69, "asymmetry": 0.97, "isotope": "73Ge", "quadrupole_coupling_size_MHz": 12.8, "highest_NQR_line_MHz": 1.96}}}, "ground_state": {"method": "r²SCAN", "program": "our DFT code", "energy_above_hull_meV_per_atom": 37, "magnetic_order": "none"}, "notes_on_the_results": {"notes": ["By Löwdin's projections, Al's p orbital along the axis of Vzz holds 0.71 electrons, and the two across it 0.74 each on average. These counts move charge from anions to cations, so they compare only between sites with like neighbours, and to about 0.03 electron. In our tests an imbalance of under 0.2 electron followed the gradient poorly.", "The gradient at Pd1, Pd2, Pd3 and Pd4 is what is left of large parts that cancel. In our repeats of gradients over 0.3 × 10²¹ V/m² that passed our other checks, our DFT code's and VASP's sizes differed by over a quarter at 3 of 36 sites of Pd and 12 of 55 of Pt.", "At Pd1, Pd2, Pd3, Pd4 and Ge, a coarser mesh of k-points may change the gradient by up to a quarter, or by 0.04 × 10²¹ V/m² where it is small.", "Where the asymmetry is near 1, Vzz's sign and axis say little.", "The remaining notes are on the crystal's structure and ground state.", "Another structure of this formula, one from Alexandria in space group Immm, lies 14 meV per atom below the crystal."]}, "run_times": {"this_property": ["Our DFT code, r²SCAN single point with electric field gradients, 2 runs (11 atoms): 13 s (560 k-points) and 21 s (1,296 k-points) on 16 vCPUs (AMD EPYC).", "Our DFT code, r²SCAN single point (11 atoms, 560 k-points): 24 s on 16 vCPUs (Intel Xeon).", "Together these used 15 vCPU-minutes."]}}